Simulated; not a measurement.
{"formula": "Tb2Ni3Si5", "space_group": "Ibam", "property": "relaxed structure and formation energy", "method": {"name": "r²SCAN", "program": "our DFT code", "known_error": "On compounds of trivalent lanthanides with 4f in the core in our tests, it missed measured volumes by 1.5% and five formation enthalpies by 0.1 eV per atom on average. Its competing phases and elements may have used one too. Put on one zero, their energies agreed within 0.13 meV per atom in nine of ten, but about one magnetic run in fifty ended in another state."}, "notes": ["A learned potential took the relaxation's first steps, and DFT finished it. No distortion of lower symmetry was looked for, except any that an order of spins or orbitals brings, so the crystal may be unstable against one.", "The hull is built from a list of measured and predicted phases of these elements, in the same method. Most of those were relaxed by a learned potential and then loosely by DFT, which in a few left the potential's cell as it was.", "The states at the Fermi level are averaged over about 0.1 eV.", "A label such as Ni1 counts that element's sites, in the structure's order.", "The formation energy is relative to hcp Tb (taken without spin, though weak 5d moments would lower it by about 20 meV per atom), ferromagnetic fcc Ni and diamond Si.", "Our list of phases has no other structure of this formula, so none was compared.", "Tb is calculated as trivalent, with its 4f electrons held in the core, so their moment and levels are left out. Its PAW file is pslibrary's, regenerated with an added f projector that was set by agreement with VASP.", "Holding 4f in the core leaves false steps in formation energy from one lanthanide to the next. The energy above the hull mostly cancels these steps. A frozen 4f shell overstates the lanthanides' contraction. In our r²SCAN tests against measured cells, insulators' volumes were typically 2% too large with Pr or Nd and 1 to 2% too small with Dy to Tm, against 0.5% too large with Y, La or Lu."], "structure": {"cell": {"a": 9.538, "b": 11.087, "c": 5.636}, "sites": [["Tb", "8j", 0.237, 0.3693, 0], ["Ni", "4a", 0, 0, 0.25], ["Ni", "8j", 0.1129, 0.6335, 0], ["Si", "4b", 0.5, 0, 0.25], ["Si", "8g", 0, 0.2356, 0.25], ["Si", "8j", 0.1503, 0.1079, 0]], "relaxed_in": "r²SCAN", "before_relaxation": {"source": "a calculated one from the Materials Project", "space_group": "Ibam", "cell": {"a": 9.54, "b": 11.072, "c": 5.645}, "sites": [["Tb", "8j", 0.2369, 0.3692, 0], ["Ni", "4a", 0, 0, 0.25], ["Ni", "8j", 0.1132, 0.6334, 0], ["Si", "4b", 0.5, 0, 0.25], ["Si", "8g", 0, 0.2355, 0.25], ["Si", "8j", 0.1503, 0.108, 0]]}}, "values": {"formation_energy_eV_per_atom": -0.824, "energy_above_hull_meV_per_atom": 0, "band_gap_eV": 0.0, "states_at_fermi_level_per_eV_per_atom": 0.24, "unenhanced_sommerfeld_coefficient_mJ_per_K2_per_mol_of_atoms": 0.56, "density_g_per_cm3": 7.07, "volume_Å3_per_atom": 14.9, "magnetic_order_without_4f_moments": "none", "dimensions_of_bonding": 3, "is_polar": false, "nearest_neighbours_Å": {"Ni–Si": 2.28, "Tb–Si": 2.86}, "neighbours": {"Tb": "10 Si at 2.86 to 3.10 Å and 6 Ni at 2.98 to 3.22 Å", "Ni1": "6 Si (4 at 2.34 and 2 at 2.61 Å), 2 Ni at 2.82 Å and 4 Tb at 3.22 Å", "Ni2": "5 Si (1 at 2.28, 2 at 2.29 and 2 at 2.31 Å) and 4 Tb (1 at 2.98, 2 at 3.06 and 1 at 3.16 Å)", "Si1": "4 Ni at 2.31 Å, 4 Si (2 at 2.82 and 2 at 2.93 Å) and 4 Tb at 3.03 Å", "Si2": "3 Ni (2 at 2.29 and 1 at 2.61 Å), 2 Si at 2.46 Å and 4 Tb (2 at 3.05 and 2 at 3.10 Å) [3 more Si at 2.82 to 2.93 Å]", "Si3": "3 Ni (1 at 2.28 and 2 at 2.34 Å), 2 Si at 2.46 Å and 4 Tb (1 at 2.86, 1 at 3.01 and 2 at 3.03 Å)"}, "shortest_distances_of_other_pairs_Å": {"Tb–Tb": 3.87}, "lowest_mixture_of_other_formulas": [{"formula": "TbNiSi2", "space_group": "Cmcm", "share_of_atoms": 0.6, "formation_energy_eV_per_atom": -0.89, "structure_is_from": "the Materials Project"}, {"formula": "TbNi2Si2", "space_group": "I4/mmm", "share_of_atoms": 0.25, "formation_energy_eV_per_atom": -0.882, "structure_is_from": "the Materials Project"}, {"formula": "NiSi2", "space_group": "Fm-3m", "share_of_atoms": 0.15, "formation_energy_eV_per_atom": -0.351, "structure_is_from": "the Materials Project"}], "energy_above_that_mixture_meV_per_atom": -17}, "measured": ["The measured magnetic order of its Tb atoms is antiferromagnetic, at low temperature (quoted by Gupta et al., arXiv:1302.4226, 2013). The calculation holds the 4f electrons of Tb in the core, and so leaves out their moments.", "The measured Néel temperature of its Tb atoms is about 19.5 K (Mazumdar et al., Journal of Magnetism and Magnetic Materials, 1995). The calculation holds the 4f electrons of Tb in the core, and so leaves out their moments.", "A real order can be non-collinear, or repeat over a longer distance than any of the few arrangements that are calculated."], "notes_on_the_results": {"notes": ["The relaxed crystal is itself among the listed phases, one from the Materials Project, and the Materials Project or the COD lists a sample in its space group.", "No lower state came from starting with parallel spins.", "Its electrons could fill whole bands, but these overlap the next by at least 0.79 eV."]}, "run_times": {"relaxation_and_ground_state": ["The learned potential PET-OMat, first guess at the structure, which DFT may not use (20 atoms): 8 s on 4 vCPUs (AMD EPYC).", "Our DFT code, r²SCAN single point, 2 runs (20 atoms): 21 s (144 k-points, light settings) and 33 s (32 k-points, spin-polarised) on 4 vCPUs (AMD EPYC).", "Our DFT code, r²SCAN single point, 3 runs (20 atoms): from 12 s to 18 s (both of those: 144 k-points, spin-polarised, light settings) on 16 vCPUs (AMD EPYC), summing to 46 s.", "Our DFT code, r²SCAN relaxation (20 atoms, 144 k-points, 5 steps): 17 s on 16 vCPUs (AMD EPYC).", "Our DFT code, r²SCAN single point with band energies, 4 runs (20 atoms, 144 k-points): from 16 s (bands at 26 k-points) to 63 s (bands at 427 k-points) on 16 vCPUs (AMD EPYC), summing to 1.9 min.", "Together these used 52 vCPU-minutes."]}}